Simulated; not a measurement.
{"film": "amorphous InGaZnO₄", "defect": "one added H", "method": "Plane-wave PAW DFT in VASP 6.6.1, with the potentials In_d, Ga_d_GW, Zn, O and H, at 450 eV, in a periodic amorphous cell of about 72 metal atoms, made self-consistent at the one k-point (¼, ¼, ¼). Each run begins with a rough one in PBEsol, which in a charged cell gives a BRMIX warning, as it starts from neutral atoms. Every run is a single point at a structure that r²SCAN relaxed in our DFT code, in a cell that a learned potential had quenched. A defect's structure is a minimum from a search about one site. It needn't be the lowest there, nor its charge the stable one. The cell has one defect for about 100 O, and a uniform background cancels any charge. Its O are matched to the perfect film's by the least movement, which also names any vacant site, and a distance from the defect is from the nearest of that site and its H. r²SCAN and LAK are meta-GGAs, and HSE06 is a screened hybrid. A quadrupole coupling, as NMR sees it, is C_Q = eQV_zz/h, where V_zz is the largest principal value in size of the electric field gradient at the nucleus, with the atoms at rest and no spin. η is that tensor's asymmetry, from 0 to 1, and near 1 the sign of C_Q means little. Q is 2.85783 for ²H, −25.58 for ¹⁷O, 772 for ¹¹⁵In, 107 for ⁷¹Ga and 122 for ⁶⁷Zn, in mb (Pyykkö, Mol. Phys. 116, 1328, 2018), the last good to 8%. The cores are frozen, so their polarisation is left out. The atoms described are any H, any hydroxyl's O, the nearest metal to any H on metal and, where electrons are trapped, the nearby metal or pair of metals whose spheres gain most s electrons in r²SCAN. Beside an H, those must also match the metals that hold the electrons in our DFT code. If that leaves no O or no metal, the most changed one is added, which is that within 4 Å whose 1s level the defect moves most, up or down. In, Ga and Zn count as bonded to O within 2.65, 2.35 and 2.5 Å, and to H within 2.45, 2.2 and 2.25, and H to O within 1.3.", "film's_making": "The film is modelled by 8 cubic, periodic and stoichiometric cells of 168 atoms, with no surface and no hydrogen of their own. A learned potential cooled each from a melt, at 10 K/ps from 1,900 to 700 K, at no pressure. r²SCAN relaxed the cells to zero pressure, though a cube keeps a shear stress of about 1 GPa, and aged them: it put a vacancy (neutral, and +2) or a proton at each O, or a hydride beside each metal atom, relaxed, undid that and relaxed again, and kept any form that was over 0.04 eV lower with no O–O or metal–metal bond. A wider search can still find lower ones. A sputtered or ALD film isn't made so, and its structure may differ.", "known_errors": "Against PySCF's r²SCAN with all electrons in 11 small molecules, the gradients at In, Ga and Zn were on average 10 to 12% too small with the usual potentials, and 2 to 4% with semicore ones, which free the next s and p shells. With either they were about 4% too small at O, and 3% too large at H. In four cells of amorphous InGaZnO₄, semicore potentials raised In's by 10%, Ga's by 9% and Zn's by 4%. No value here is corrected for that. In five defects' cells with the usual potentials, a cutoff of 600 eV or four k-points moved an element's in r²SCAN by under 1% on average. No larger cell was tried, and no second code has repeated a film.", "lab_check": "Against seven measured couplings of Zn, Ga and O in crystalline oxides and hydroxides, r²SCAN's median miss was 20%, which misses our bar of 15%, LAK's 20% and HSE06's 18%. r²SCAN's were 20 to 26% too small at three Ga, 43% at the one Zn, and up to 17% too large at three O. With semicore potentials, which we tried afterwards, its median miss was 18%. We found none at In or H, or in a film.", "series": "Quadrupole couplings: added H atoms in amorphous InGaZnO₄", "cell": {"name": "cell 2, site 134", "atoms_with_no_defect": "In24 Ga24 Zn24 O96", "side_Å": 12.93, "film's_density_g/cm³": 5.84}, "charge": "−1", "hydrogen_is": "a hydroxyl", "atoms_within_4_Å_of_the_defect_or_described_below,_by_their_numbers_in_this_cell,_xyz_in_Å": "H 168: 0.00 0.00 0.00; O 133: -0.24 -0.76 0.57; O 162: 0.02 1.36 -1.19; Ga 45: -2.14 -1.36 0.39; Zn 51: 0.65 -1.00 2.31; Zn 54: -1.60 0.65 -2.01; In 22: -0.10 3.02 0.25; O 80: -2.42 -1.25 -1.49; O 77: 0.88 -2.56 -1.63; Ga 32: 2.10 -2.45 -0.30; In 9: -2.70 1.08 1.44; O 86: 1.90 2.58 0.68; O 136: 2.04 -2.12 1.48; Ga 27: 1.12 1.91 -2.56; Zn 60: 0.93 -1.30 -3.06; O 103: 0.05 2.43 2.54; O 134: -3.19 1.22 -0.99; O 139: -1.74 -3.04 0.98; O 138: -0.81 -0.42 -3.54; O 123: 2.12 0.33 3.00; Ga 40: 1.85 2.07 2.48; O 137: 2.07 0.36 -3.11; O 88: -2.18 3.07 0.71", "about_this_form": ["A wider search in r²SCAN has since found a lower form at this site and charge.", "In r²SCAN this form's highest filled level lies over the conduction edge or within 0.3 eV of it, so in a larger cell the band may take its electrons.", "Its H is bonded as at charge +1, and metals nearby trap the two further electrons. Except in Ga-rich films with no In, such forms nearly always lie over their site's form at +1 in HSE06, even with the Fermi level at the conduction edge.", "The film doesn't go back once this defect is undone, so its changes include a lasting rearrangement."], "nuclei": [{"nucleus": "²H of atom 168", "is": "a hydroxyl's H", "neighbours_(and_how_many_O_each_metal_has)": "nearest O at 0.980 and 1.81 Å; its O has Zn at 1.96 Å (4 O), Ga at 2.01 Å (4 O)", "C_Q_MHz": {"r²SCAN": 0.244, "LAK": 0.244, "HSE06": 0.246}, "η": {"r²SCAN": 0.07, "LAK": 0.08, "HSE06": 0.07}}, {"nucleus": "¹⁷O of atom 133", "is": "a hydroxyl's O", "neighbours_(and_how_many_O_each_metal_has)": "Zn at 1.96 Å (4 O), Ga at 2.01 Å (4 O); H at 0.980 Å", "from_the_defect_Å": 0.98, "in_the_perfect_film": "Ga at 1.86 Å (4 O), Zn at 1.99 Å (4 O), In at 2.02 Å (5 O)", "moved_from_there_Å": 1.4, "in_the_perfect_film_in_r²SCAN": {"C_Q_MHz": 5.1, "η": 0.63}, "C_Q_MHz": {"r²SCAN": 6.41, "LAK": 6.33, "HSE06": 6.7}, "η": {"r²SCAN": 0.8, "LAK": 0.88, "HSE06": 0.78}}, {"nucleus": "¹¹⁵In of atom 9", "is": "a metal with a share of the trapped electrons", "neighbours": "O at 2.11, 2.18, 2.49 and 2.52 Å; nearest metal Ga at 2.72 Å", "from_the_defect_Å": 3.25, "in_the_perfect_film": "O at 2.02, 2.05, 2.09, 2.33 and 2.35 Å; nearest metal Ga at 3.13 Å", "moved_from_there_Å": 0.19, "s_electrons_gained_in_r²SCAN": 0.22, "in_the_perfect_film_in_r²SCAN": {"C_Q_MHz": -307, "η": 0.91}, "C_Q_MHz": {"r²SCAN": -371, "LAK": -385, "HSE06": -399}, "η": {"r²SCAN": 0.74, "LAK": 0.7, "HSE06": 0.71}}], "other_atoms_within_4_Å": {"columns": "the atom (and its neighbours), its distance from the defect in Å, C_Q in MHz in the perfect film in r²SCAN, the same here in r²SCAN, LAK and HSE06, and η here in r²SCAN", "rows": ["O 162 (InGaZn) 1.81 4.81 4.05 3.79 4.22 0.62", "Ga 45 (4 O) 2.57 -15.2 -14.9 -15.0 -15.4 0.69", "Zn 51 (4 O) 2.60 31.1 24.1 24.5 24.6 0.83", "Zn 54 (5 O, was 4 O) 2.65 33.0 28.8 29.4 29.1 0.41", "In 22 (6 O) 3.03 195 -182 -180 -190 0.96", "O 80 (InGaZn2) 3.10 -2.81 -2.81 -2.63 -2.88 0.87", "O 77 (GaZn2) 3.16 4.02 4.57 4.30 4.73 0.61", "Ga 32 (4 O) 3.25 16.0 -26.4 -26.5 -27.8 0.50", "O 86 (InGa2) 3.27 4.93 4.57 4.19 4.79 0.26", "O 136 (GaZn2) 3.30 5.11 -4.06 -3.86 -4.20 0.73", "Ga 27 (4 O) 3.39 16.6 13.4 13.4 13.9 0.51", "Zn 60 (4 O) 3.45 21.4 19.9 20.2 20.4 0.44", "O 103 (InGa2) 3.51 5.19 5.05 4.75 5.24 0.72", "O 134 (In3Zn) 3.56 -1.76 -2.05 -1.89 -2.31 0.76", "O 139 (InGaZn, was InGaZn2) 3.64 -3.08 4.91 4.50 5.17 0.85", "O 138 (GaZn3) 3.65 2.59 2.85 2.73 2.94 0.60", "O 123 (Ga2Zn) 3.69 4.74 4.94 4.57 5.15 0.63", "Ga 40 (4 O) 3.72 25.8 22.6 22.6 23.6 0.30", "O 137 (In2GaZn) 3.76 -2.51 -2.80 -2.66 -2.94 0.38", "O 88 (In4) 3.83 -1.70 -1.75 -1.65 -1.77 0.65"]}, "run_times": ["r²SCAN ground state, with core levels and field gradients, in VASP, 2 runs (168 to 169 atoms): 444 to 1,333 s each on 16 vCPUs (AMD EPYC, Intel Xeon).", "LAK ground state, with core levels and field gradients, in VASP (169 atoms): 1,356 s on 16 vCPUs (Intel Xeon).", "HSE06 ground state, with core levels and field gradients, in VASP (169 atoms): 3,130 s on 16 vCPUs (Intel Xeon)."]}